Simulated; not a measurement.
{"formula": "GeSe", "space_group": "R3m", "property": "electric field gradients and quadrupole couplings", "method": {"name": "r²SCAN", "program": "dft", "known_error": "In our tests on 74 crystals, 83 quadrupole couplings of various elements lay typically 10% from the measured ones, and within 25% four times in five, though small ones can be far off."}, "notes": ["The gradients are for atoms at rest. Vzz is the tensor's principal value of largest size. A coupling is the size of eQVzz/h, for the isotope's tabulated quadrupole moment Q (Stone, IAEA, INDC(NDS)-0833, 2021)."], "caution": "The crystal's structure or ground state is in some doubt; see the notes after the results.", "values": {"sites": {"Ge": {"Vzz_1e21_V_per_m2": -2.81, "asymmetry": 0.0, "Vzz_axis": "along c", "isotope": "73Ge", "quadrupole_coupling_size_MHz": 13.3, "highest_NQR_line_MHz": 2.22}, "Se": {"Vzz_1e21_V_per_m2": -4.6, "asymmetry": 0.0}}}, "structure": {"cell": {"a": 3.914, "c": 10.776}, "sites": [["Ge", "3a", 0, 0, 0], ["Se", "3a", 0, 0, 0.4569]], "relaxed_in": "r²SCAN", "starting_structure": "a calculated one from the Alexandria database"}, "ground_state": {"method": "r²SCAN", "program": "dft", "energy_above_hull_meV_per_atom": 68, "magnetic_order": "none"}, "notes_on_the_results": {"notes": ["By Löwdin's projections, Ge's p orbital along the axis of Vzz holds 0.72 electrons, and the two across it 0.63 each on average. These counts move charge from anions to cations, so they compare only between sites with like neighbours, and to about 0.03 electron. In our tests an imbalance of under 0.2 electron followed the gradient poorly.", "The remaining notes are on the crystal's structure and ground state.", "Another structure of this formula, one from Alexandria in space group R-3m, lies 64 meV per atom below the crystal.", "Another structure of this formula, a measured one (COD 1528768) in space group Pnma, lies 31 meV per atom below the crystal.", "In r²SCAN, a gap as narrow as this crystal's is often half the real one, or less."]}, "run_times": {"this_property": ["r²SCAN single point with electric field gradients (2 atoms, 800 k-points): 5 s on 4 vCPUs (AMD EPYC).", "r²SCAN single point (2 atoms, 800 k-points): 5 s on 4 vCPUs (AMD EPYC).", "Together these used 40 vCPU-seconds."]}}